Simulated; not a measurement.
{"material": "amorphous Al₃₅Zn₃₄In₃₁ oxide", "family": "amorphous oxide semiconductors", "design": {"base": "In", "second": "Al", "second_percent": 35, "third": "Zn", "third_percent": 34, "fourth": null, "fourth_percent": 0}, "nominal_atomic_percent": {"Al": 15.02, "In": 13.3, "O": 57.08, "Zn": 14.59}, "method": "The learned potential PET-MAD-S 1.6 cooled 6 melts of about 99 atoms (starting temperature 3000 to 3500 K) at 66 to 78 K/ps, with its pressure corrected to DFT's, to 45% of their starting temperature, and then to 300 K in a few ps. r²SCAN+rVV10 then relaxed each glass's atoms and volume at 0 K. Springs kept the hot anions from pairing. So fast a quench leaves more disorder than a real glass has, and the composition may really crystallise or unmix. VASP then calculated the cells in r²SCAN+rVV10 at one k-point, without spin. A cell counts as relaxed if no force is over 0.15 eV/Å. A learned potential proposes how the ions follow a strain or a field, and directions in which it slides are pinned. That can leave one cell's modulus a fifth too high. The moduli are Voigt's averages, an upper bound. Neighbours are counted within 1.32 times the cation's usual distance to its three nearest anions, and their means are over the cations. The mean bond length averages each kind of bond's median. The formation energy is from the elements' crystals and molecules, whose runs had their own cutoff and k-meshes, with no correction. The electrons' responses are plain r²SCAN's. The spectrum is of independent electrons on a finer mesh, with the empty bands raised by HSE06's shift. Tauc's line is fitted where α is 30,000 to 200,000 per cm, and no gap is given where it ends well below the cells' lowest transitions. The index is at 633 nm, from ε∞ in a finite field, with that spectrum's dispersion.", "check_against_measurements": {"summary": "Against measurements on dense films and bulk glasses of oxides and oxynitrides, this method's mean error, and its root-mean-square error in a change, were: density 1% low and 5% (45 cases); Young's modulus 18% low and 21% (29 cases); index 1% high and 3% (34 cases); dielectric constant κ 3% low and 37% (76 cases); Tauc gap 13% low and 23% (31 cases, and 1 with no value). Over amorphous materials of all sorts, they were 1% high and 2% for 50 bond lengths, and 1% high and 13% for 53 coordination numbers. No formation energy or thermal conductivity was compared.", "properties": {"density": {"bar": "met", "least_change_taken_as_resolved": "12%"}, "Young's modulus": {"bar": "missed, with an error in a change of 21% (23% among films), against a bar of 11% and 64% for predicting no change", "least_change_taken_as_resolved": "26%"}, "refractive index": {"bar": "missed, with an error in a change of 4.1% among films, against a bar of 3.5% and 19% for predicting no change", "least_change_taken_as_resolved": "7%"}, "dielectric constant κ": {"bar": "missed, with an error in a change of 37% (45% among films), against a bar of 15% and 90% for predicting no change", "least_change_taken_as_resolved": "57%"}, "mean bond length": {"bar": "missed, with an error in a change of 2.7% among films, against a bar of 2% and 22% for predicting no change", "least_change_taken_as_resolved": "4%"}, "mean coordination number": {"bar": "missed, with an error in a change of 13% (15% among films), against a bar of 10% and 69% for predicting no change", "least_change_taken_as_resolved": "17%"}}}, "density_g_per_cm3": {"mean": 5.175, "standard_error": 0.058, "cells": 6}, "youngs_modulus_gpa": {"mean": 112.345, "standard_error": 3.33, "cells": 6}, "refractive_index": {"mean": 1.903, "standard_error": 0.01, "cells": 4}, "static_dielectric_constant": {"mean": 11.594, "standard_error": 0.263, "cells": 4}, "mean_coordination": {"mean": 4.643, "standard_error": 0.044, "cells": 6}, "mean_bond_length_angstrom": {"mean": 1.983, "standard_error": 0.004, "cells": 6}, "formation_energy_ev_per_atom": {"mean": -2.244, "standard_error": 0.009, "cells": 6}, "reuss_lower_bound_on_youngs_modulus_gpa": 103.677, "neighbours": {"Al": {"O": {"number": 4.292, "median_distance_angstrom": 1.784}}, "In": {"O": {"number": 5.43, "median_distance_angstrom": 2.149}}, "O": {"Al": {"number": 1.127, "median_distance_angstrom": 1.784}, "In": {"number": 1.265, "median_distance_angstrom": 2.149}, "Zn": {"number": 1.1, "median_distance_angstrom": 1.996}}, "Zn": {"O": {"number": 4.287, "median_distance_angstrom": 1.996}}}, "notes_on_the_results": {"remarks": ["HSE06's highest filled and lowest empty levels at Γ, which may be a defect's, lie 3.16, 2.86, 3.06, 2.99 eV apart in the cells. It puts the six levels on each side of the gap 1.21 eV further apart, on average, than r²SCAN does.", "No Tauc gap is given, since the fitted line ends below the cells' lowest transitions.", "The cells' own indices are 1.876, 1.902, 1.917, 1.918, and those cells' mean density is 5.148 g/cm³."]}, "run_times": ["melt and quench on the learned potential PET-MAD-S 1.6 (with VASP's single points, to correct its pressure), 6 runs (98 to 100 atoms): 2,362 to 3,482 s each on 16 vCPUs (AMD EPYC, Intel Xeon).", "r²SCAN+rVV10 relaxation in VASP, 6 runs (98 to 100 atoms): 764 to 2,663 s each on 16 vCPUs (AMD EPYC, Intel Xeon).", "r²SCAN response to a field in VASP, 4 runs (98 to 100 atoms): 1,691 to 3,202 s each on 16 vCPUs (AMD EPYC, Intel Xeon).", "r²SCAN+rVV10 force constants in VASP, 4 runs (98 to 100 atoms): 1,390 to 2,030 s each on 16 vCPUs (AMD EPYC).", "r²SCAN+rVV10 elastic constants in VASP, 6 runs (98 to 100 atoms): 1,999 to 3,456 s each on 16 vCPUs (AMD EPYC, Intel Xeon).", "HSE06 levels in VASP, 4 runs (98 to 100 atoms): 212 to 246 s each on 16 vCPUs (AMD EPYC, Intel Xeon).", "r²SCAN optical spectrum in VASP, 4 runs (98 to 100 atoms): 1,381 to 3,088 s each on 16 vCPUs (AMD EPYC, Intel Xeon)."]}